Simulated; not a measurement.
{"material": "amorphous SiO₂/largely crystalline HfO₂ with an oxide layer of 75% Ta and 25% Li", "family": "dipole layers between amorphous silica and largely crystalline hafnia", "design": {"dopant": "Li", "codopant": "Ta", "share": 75}, "added_cations_1e14_per_cm2": {"Li": 1.81, "Ta": 5.44}, "method": "Learned potentials made this structure. NEP89 quenched the two films, and PET-MAD relaxed them, and then, with every mass set to 25 u, melted the middle of the stack at 5000 K, held it at 3200 K for 4.5 ps, cooled it to 1400 K in 9 ps and then to 100 K, and relaxed it. r²SCAN at 500 eV (PAW, Γ point, dipole correction) then relaxed it for up to 12 steps, towards 0.12 eV/Å. Atoms tagged 0 stayed where the potentials put them, and those tagged 2 moved as one body. The undoped stacks' and crystalline oxides' values were calculated beforehand in the DFT code, with the same PAW files. A threshold shift is the vacuum step of a blank, which is the same stack with a layer of HfO₂, less this stack's.", "check_against_measurements": "This method missed its check: for six elements, differences between mean shifts were 0.32 V off, where 0.25 was allowed and predicting no change gives 0.44. That supports a large change's direction, and not its size. The other quantities are unchecked. No measured shift was compared for Li.", "limits": "There is no silicon channel, gate metal or fixed charge, and the layer was put at the interface by hand. The potentials have no explicit long-range electrostatics. PET-MAD's energies favour large dipoles more than r²SCAN's do, so it probably exaggerates differences between layers. The slab's free faces can set its gap. The melt's height is fixed by an assumed volume for each oxide, which the added thickness mostly repeats.", "note": "This is one small glass. Its step scatters from glass to glass by 0.6 to 1.2 V, depending on the layer, so only the mean of many is a prediction. A state's shares are as the DFT code divides it among the atoms, and another division would give other shares.", "zero_of_the_shifts": "The blank only adds HfO₂ to HfO₂, which should shift nothing, yet its vacuum step lies 0.26 ± 0.05 V from that of the stack with no layer, for an unknown cause. So the zero of these shifts is unsure by about that much, and those from the blank were mostly more negative than the measured ones.", "threshold_shift_of_all_cells_V": {"mean": -0.517, "standard_error": 0.08, "cells": 126, "mean_from_the_stack_with_no_layer": -0.257}, "r2SCAN": {"vacuum_step_hafnia_less_silica_eV": 0.689, "slab_gap_eV": 3.109, "highest_filled_state_shares": {"O": 0.95, "Si": 0.0, "Hf": 0.05, "Li": 0.0, "Ta": 0.0}, "lowest_empty_state_shares": {"O": 0.36, "Si": 0.03, "Hf": 0.02, "Li": 0.0, "Ta": 0.59}, "threshold_shift_V": -2.04, "largest_force_left_eV_per_angstrom": 0.089, "dopants": {"Li": {"effective_coordination_number": 3.21, "oxygen_bond_angstrom": 1.951, "share_of_its_oxygens_on_Si": 0.14, "share_of_its_oxygens_on_Hf": 0.57}, "Ta": {"effective_coordination_number": 4.69, "oxygen_bond_angstrom": 1.918, "share_of_its_oxygens_on_Si": 0.08, "share_of_its_oxygens_on_Hf": 0.72}}, "Si_O_Si_bridges": 47, "oxygens_on_one_Si": 2, "O_O_bonds": 0}, "structure_from_the_learned_potentials": {"cell_angstrom": [10.5, 10.5, 29.0], "elements": "O O O O Si O O Si O Si O Si O O O O O Si Si O O Si Si Si O Si O O O Si O O O Si Si O O O Si O Si O O Si O Si O O Si O O O O O Si O O O O O O Si O Si Si O O O Si O O Si O O Hf O O O O O Hf O Hf Hf O O O Hf Hf O Hf Hf O O Hf Hf O O O O O O O O O Hf O O Hf Hf O O O O O O O Hf O O O Hf Hf Hf O Hf Hf O O O Hf O O O Hf O O O Hf O Hf O Hf O Li Ta O O Li Ta Ta O O O O O O O O O Ta Ta O Ta O O O O", "tags": "111010101100111010101010011111110101000001110000000000011001110011110001112212122212112122222111111122121221212212112121112111222212211221112122111111111111111111111111", "positions_angstrom": [[2.61, 6.02, 11.471], [7.734, 8.216, 9.7], [9.718, 2.226, 12.01], [5.884, 2.443, 5.485], [0.616, 1.7, 11.439], [0.564, 1.267, 5.4], [6.985, 2.115, 11.929], [8.22, 1.629, 8.285], [8.86, 5.961, 9.251], [3.732, 5.461, 10.442], [4.979, 0.571, 7.251], [3.121, 4.092, 7.668], [6.493, 8.143, 12.032], [0.511, 9.383, 9.771], [0.762, 7.902, 11.943], [8.508, 2.124, 5.246], [9.03, 9.329, 11.638], [9.2, 8.319, 5.862], [1.503, 8.353, 8.967], [8.0, 7.351, 5.256], [5.708, 0.702, 10.024], [5.835, 0.018, 8.504], [7.912, 8.152, 11.314], [1.862, 1.843, 8.762], [3.276, 1.653, 5.616], [4.38, 7.865, 9.003], [8.46, 1.974, 9.804], [3.156, 4.962, 9.024], [0.099, 5.298, 11.257], [1.137, 6.532, 11.113], [8.21, 4.226, 11.15], [1.082, 6.901, 9.54], [7.012, 6.582, 7.533], [9.049, 5.536, 10.8], [3.934, 6.487, 6.155], [3.026, 8.644, 9.456], [9.583, 1.3, 7.482], [5.411, 6.386, 5.461], [4.66, 1.943, 6.435], [0.157, 7.94, 5.213], [6.974, 6.236, 5.932], [0.849, 0.147, 12.044], [3.154, 2.005, 9.741], [8.329, 2.64, 11.248], [1.915, 0.639, 7.671], [9.534, 1.0, 5.878], [1.792, 3.168, 7.8], [2.84, 7.321, 5.296], [8.152, 7.243, 8.494], [7.395, 0.229, 8.097], [2.162, 9.77, 5.41], [4.149, 7.168, 7.597], [7.429, 4.682, 5.614], [3.195, 5.057, 6.38], [1.643, 8.293, 5.793], [4.341, 1.665, 12.061], [4.747, 6.689, 10.101], [9.048, 9.944, 5.611], [7.467, 2.858, 7.527], [8.572, 6.747, 11.74], [4.172, 4.068, 11.172], [5.797, 1.055, 11.623], [4.41, 3.12, 7.524], [1.981, 0.748, 6.025], [3.407, 2.64, 11.211], [0.647, 1.708, 9.831], [5.497, 8.976, 8.754], [1.917, 2.56, 11.981], [7.337, 3.072, 5.919], [9.196, 7.953, 7.465], [1.437, 8.235, 7.39], [0.128, 9.28, 11.353], [8.106, 3.886, 15.707], [0.638, 8.401, 20.008], [2.219, 0.524, 23.359], [0.466, 6.922, 23.783], [8.035, 0.413, 19.405], [2.222, 9.77, 21.775], [2.487, 1.266, 19.405], [5.72, 9.778, 21.771], [9.218, 0.525, 23.357], [5.719, 7.251, 21.972], [8.286, 5.114, 19.795], [5.719, 0.528, 23.356], [9.276, 6.724, 19.266], [9.268, 1.907, 17.059], [5.719, 2.001, 21.966], [7.443, 1.929, 16.028], [7.47, 8.364, 22.255], [7.47, 4.482, 23.728], [5.719, 5.777, 23.36], [0.471, 3.11, 22.257], [3.97, 4.481, 23.732], [0.363, 2.941, 20.106], [2.445, 10.424, 13.878], [9.19, 9.231, 19.524], [0.131, 3.504, 14.763], [3.964, 3.42, 20.137], [6.533, 2.837, 17.508], [5.568, 2.044, 15.156], [0.469, 4.48, 23.728], [9.22, 7.246, 21.962], [0.073, 0.253, 18.995], [7.472, 6.924, 23.782], [7.389, 8.477, 20.16], [7.47, 3.114, 22.254], [2.219, 7.243, 21.969], [3.534, 9.282, 12.583], [3.968, 8.362, 22.259], [9.338, 1.952, 19.133], [7.47, 9.732, 23.73], [0.468, 9.73, 23.726], [7.619, 3.048, 20.159], [2.219, 1.993, 21.967], [1.199, 8.093, 17.285], [3.998, 8.913, 20.065], [3.967, 6.923, 23.787], [5.693, 2.93, 19.355], [9.22, 1.996, 21.967], [7.303, 6.801, 16.631], [5.368, 1.043, 19.285], [2.172, 3.267, 19.113], [3.969, 3.114, 22.257], [6.787, 4.949, 16.865], [1.878, 5.301, 18.972], [2.194, 9.934, 19.512], [2.219, 5.774, 23.36], [5.719, 4.529, 21.773], [3.968, 1.673, 23.783], [3.97, 9.731, 23.732], [0.524, 7.642, 15.518], [7.468, 1.675, 23.78], [9.217, 9.774, 21.772], [0.02, 5.824, 16.634], [5.828, 9.725, 19.658], [9.22, 4.523, 21.771], [0.469, 1.671, 23.786], [3.967, 7.126, 16.436], [0.645, 6.681, 18.56], [6.498, 5.092, 18.87], [9.219, 5.776, 23.354], [2.714, 1.686, 14.8], [0.47, 8.359, 22.254], [2.221, 4.522, 21.776], [1.654, 3.245, 13.889], [3.701, 6.008, 14.864], [9.073, 4.145, 18.332], [7.763, 0.01, 15.685], [10.166, 0.108, 17.005], [4.461, 8.922, 16.609], [10.14, 3.878, 16.437], [3.246, 9.72, 17.677], [9.126, 8.024, 14.92], [4.02, 9.778, 14.954], [5.061, 4.767, 15.838], [1.064, 3.159, 17.38], [1.977, 6.661, 14.575], [6.018, 10.446, 12.746], [1.094, 9.482, 14.824], [4.616, 6.848, 13.527], [3.996, 2.88, 15.652], [5.22, 8.796, 13.308], [6.041, 9.134, 17.619], [7.811, 8.598, 16.099], [9.023, 8.943, 17.523], [3.141, 4.213, 14.448], [6.078, 8.543, 15.018], [3.742, 2.96, 17.462]]}, "structure_after_r2SCAN": {"cell_angstrom": [10.5, 10.5, 29.0], "elements": "O O O O Si O O Si O Si O Si O O O O O Si Si O O Si Si Si O Si O O O Si O O O Si Si O O O Si O Si O O Si O Si O O Si O O O O O Si O O O O O O Si O Si Si O O O Si O O Si O O Hf O O O O O Hf O Hf Hf O O O Hf Hf O Hf Hf O O Hf Hf O O O O O O O O O Hf O O Hf Hf O O O O O O O Hf O O O Hf Hf Hf O Hf Hf O O O Hf O O O Hf O O O Hf O Hf O Hf O Li Ta O O Li Ta Ta O O O O O O O O O Ta Ta O Ta O O O O", "tags": "111010101100111010101010011111110101000001110000000000011001110011110001112212122212112122222111111122121221212212112121112111222212211221112122111111111111111111111111", "positions_angstrom": [[2.607, 6.014, 11.452], [7.76, 8.248, 9.667], [9.714, 2.234, 11.989], [5.884, 2.443, 5.485], [0.621, 1.715, 11.436], [0.564, 1.267, 5.4], [6.98, 2.118, 11.907], [8.22, 1.629, 8.285], [8.856, 5.963, 9.246], [3.734, 5.456, 10.436], [4.979, 0.571, 7.251], [3.121, 4.092, 7.668], [6.475, 8.151, 11.924], [0.507, 9.39, 9.752], [0.765, 7.916, 11.922], [8.508, 2.124, 5.246], [9.034, 9.358, 11.615], [9.2, 8.319, 5.862], [1.502, 8.356, 8.97], [8.0, 7.351, 5.256], [5.71, 0.704, 10.008], [5.835, 0.018, 8.504], [7.92, 8.181, 11.288], [1.862, 1.843, 8.762], [3.276, 1.653, 5.616], [4.38, 7.868, 9.006], [8.458, 1.994, 9.792], [3.149, 4.966, 9.014], [0.094, 5.309, 11.249], [1.137, 6.538, 11.108], [8.2, 4.239, 11.139], [1.085, 6.901, 9.53], [7.012, 6.582, 7.533], [9.045, 5.549, 10.805], [3.934, 6.487, 6.155], [3.027, 8.651, 9.444], [9.583, 1.3, 7.482], [5.411, 6.386, 5.461], [4.66, 1.943, 6.435], [0.157, 7.94, 5.213], [6.974, 6.236, 5.932], [0.851, 0.162, 12.02], [3.162, 2.001, 9.723], [8.324, 2.654, 11.244], [1.915, 0.639, 7.671], [9.534, 1.0, 5.878], [1.792, 3.168, 7.8], [2.84, 7.321, 5.296], [8.152, 7.243, 8.494], [7.395, 0.229, 8.097], [2.162, 9.77, 5.41], [4.149, 7.168, 7.597], [7.429, 4.682, 5.614], [3.195, 5.057, 6.38], [1.643, 8.293, 5.793], [4.353, 1.659, 12.036], [4.748, 6.683, 10.083], [9.048, 9.944, 5.611], [7.467, 2.858, 7.527], [8.583, 6.78, 11.717], [4.189, 4.062, 11.143], [5.805, 1.036, 11.622], [4.41, 3.12, 7.524], [1.981, 0.748, 6.025], [3.418, 2.636, 11.2], [0.646, 1.722, 9.821], [5.497, 8.973, 8.731], [1.924, 2.584, 11.945], [7.337, 3.072, 5.919], [9.196, 7.953, 7.465], [1.437, 8.235, 7.39], [0.131, 9.301, 11.343], [8.187, 3.733, 15.578], [0.699, 8.246, 19.897], [2.274, 0.369, 23.248], [0.522, 6.768, 23.672], [8.07, 0.245, 19.307], [2.278, 9.616, 21.664], [2.521, 1.12, 19.265], [5.775, 9.623, 21.66], [9.274, 0.371, 23.246], [5.775, 7.096, 21.861], [8.348, 4.974, 19.706], [5.774, 0.373, 23.244], [9.335, 6.573, 19.154], [9.364, 1.775, 16.969], [5.774, 1.846, 21.854], [7.539, 1.801, 15.923], [7.526, 8.21, 22.144], [7.525, 4.328, 23.617], [5.774, 5.623, 23.249], [0.526, 2.956, 22.146], [4.026, 4.327, 23.62], [0.394, 2.806, 19.982], [2.483, 10.349, 13.885], [9.24, 9.07, 19.439], [0.182, 3.386, 14.645], [4.01, 3.256, 20.031], [6.637, 2.688, 17.401], [5.656, 1.912, 15.053], [0.525, 4.326, 23.617], [9.275, 7.091, 21.851], [0.112, 0.106, 18.921], [7.528, 6.77, 23.671], [7.441, 8.316, 20.05], [7.526, 2.96, 22.143], [2.275, 7.089, 21.858], [3.539, 9.258, 12.525], [4.024, 8.208, 22.148], [9.37, 1.789, 19.05], [7.525, 9.578, 23.619], [0.523, 9.575, 23.614], [7.685, 2.902, 20.038], [2.275, 1.839, 21.856], [1.301, 7.939, 17.187], [4.064, 8.779, 19.957], [4.023, 6.769, 23.676], [5.742, 2.808, 19.239], [9.276, 1.842, 21.856], [7.362, 6.676, 16.503], [5.442, 0.919, 19.166], [2.224, 3.129, 19.039], [4.024, 2.959, 22.146], [6.922, 4.816, 16.78], [1.923, 5.164, 18.878], [2.256, 9.789, 19.435], [2.274, 5.619, 23.249], [5.774, 4.374, 21.662], [4.024, 1.519, 23.672], [4.026, 9.577, 23.621], [0.601, 7.492, 15.446], [7.524, 1.52, 23.669], [9.272, 9.619, 21.661], [0.088, 5.687, 16.532], [5.895, 9.601, 19.567], [9.276, 4.368, 21.66], [0.525, 1.517, 23.675], [4.073, 6.981, 16.351], [0.711, 6.55, 18.473], [6.568, 4.961, 18.766], [9.274, 5.622, 23.243], [2.791, 1.619, 14.741], [0.526, 8.205, 22.143], [2.277, 4.368, 21.665], [1.764, 3.158, 13.901], [3.814, 5.904, 14.763], [9.1, 4.047, 18.181], [7.848, -0.123, 15.588], [10.264, -0.028, 16.951], [4.546, 8.786, 16.538], [10.229, 3.734, 16.342], [3.32, 9.573, 17.585], [9.212, 7.888, 14.806], [4.082, 9.669, 14.881], [5.192, 4.65, 15.723], [1.187, 3.05, 17.247], [2.074, 6.54, 14.504], [6.039, 10.412, 12.712], [1.137, 9.378, 14.784], [4.674, 6.784, 13.402], [4.127, 2.799, 15.574], [5.218, 8.741, 13.262], [6.124, 9.003, 17.525], [7.908, 8.471, 15.991], [9.11, 8.791, 17.417], [3.274, 4.115, 14.331], [6.145, 8.453, 14.921], [3.879, 2.861, 17.384]]}, "run_times": ["melt and quench of 2 cells with the learned potential PET-MAD, 64 runs (168 atoms): 2,199 to 11,601 s each on 4 vCPUs (AMD EPYC, Intel Xeon).", "r²SCAN relaxation, 127 runs (168 atoms): 124 to 690 s each on 16 vCPUs (AMD EPYC, Intel Xeon).", "HSE06 single point, 4 runs (168 atoms): 436 to 1,161 s each on 16 vCPUs (AMD EPYC, Intel Xeon)."]}